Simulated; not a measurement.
{"formula": "Zr4Ga2Al9Si", "space_group": "Pmmm", "property": "plasma frequency and Fermi velocity", "method": {"name": "r²SCAN", "program": "The DFT code and BoltzTraP2 26.3.1", "known_error": "In our tests on 28 metals, its plasma frequencies missed the measured ones by 13% in the median and were mostly too high, most of all in the magnets Fe and FeSn, at 1.7 and 2.6 times the measured."}, "notes": ["BoltzTraP2 interpolated the bands from 360 irreducible k-points. The sums over the Fermi surface are at 300 K, without spin–orbit coupling. The plasma frequency is Drude's, unscreened. All electrons are taken to have one mean free path λ, which isn't calculated. Correlations that make electrons heavier are left out."], "values": {"plasma_frequency_eV": 4.19, "rms_fermi_velocity_1e5_m_per_s": 6.54, "resistivity_times_mean_free_path_1e-16_ohm_m2": 20.7, "lowest_plasma_frequency_eV": 2.77, "highest_plasma_frequency_eV": 4.77, "resistivity_times_mean_free_path_along_best_axis_1e-16_ohm_m2": 16.3, "resistivity_times_mean_free_path_along_worst_axis_1e-16_ohm_m2": 45.5}, "structure": {"cell": {"a": 3.946, "b": 4, "c": 17.272}, "sites": [["Zr", "2q", 0, 0, 0.1201], ["Zr", "2t", 0.5, 0.5, 0.3845], ["Ga", "2q", 0, 0, 0.3678], ["Al", "1b", 0.5, 0, 0], ["Al", "1d", 0.5, 0, 0.5], ["Al", "1e", 0, 0.5, 0], ["Al", "2r", 0, 0.5, 0.2483], ["Al", "2s", 0.5, 0, 0.2486], ["Al", "2t", 0.5, 0.5, 0.1233], ["Si", "1g", 0, 0.5, 0.5]], "relaxed_in": "r²SCAN", "starting_structure": "a calculated one, made by putting other elements into a structure from the Materials Project or the Crystallography Open Database and relaxing it with the learned potential PET-OMat"}, "ground_state": {"method": "r²SCAN", "program": "dft", "energy_above_hull_meV_per_atom": 23, "magnetic_order": "none"}, "notes_on_the_results": {"notes": ["The plasma frequency is 4.77 eV along a, 4.72 along b and 2.77 along c, with a root mean square of 4.19. On their own k-mesh, these sums have 0.27 states per eV and atom at the Fermi level.", "The resistivity times λ is 16.3 × 10⁻¹⁶ Ω m² along b, 16.3 along a and 45.5 along c, with a harmonic mean of 20.7."]}, "run_times": {"this_property": ["r²SCAN single point with band energies, 5 runs (16 atoms, 180 k-points): from 10 s (bands at 70 k-points) to 24 s (bands at 320 k-points) on 16 vCPUs (AMD EPYC), summing to 84 s.", "BoltzTraP2, band interpolation and Boltzmann transport, 3 runs (16 atoms, 8 bands): from 5 s (70 irreducible k-points) to 6 s (360 irreducible k-points) on 4 vCPUs (AMD EPYC), summing to 17 s.", "Together these used 24 vCPU-minutes."]}}